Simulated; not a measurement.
{"formula": "InSeF", "space_group": "C2/m", "property": "Seebeck coefficient against doping and temperature", "of": {"carriers": "electrons"}, "method": {"name": "Boltzmann equation at a constant relaxation time, on r²SCAN's bands with spin–orbit coupling and without rVV10", "program": "The DFT code and BoltzTraP2 26.3.1", "known_error": "In our only tests with gaps over 1 eV in r²SCAN, on three oxides and TiCoSb, whose gaps reach 2.2 eV, it fell short of all 14 measured coefficients, typically by a third."}, "notes": ["BoltzTraP2 interpolated the bands from 673 k-points that symmetry leaves distinct, and misses further points near the edges by about 1 meV.", "Each mass is that of one parabolic band with as many electrons and the same conductivity or Seebeck coefficient.", "The values without an axis are for grains of all orientations side by side. In so low a symmetry the axes are the conductivity's principal ones, which are found anew at each doping and temperature.", "While one sign of carrier conducts, the coefficient depends on how the relaxation time changes with energy, and not on its length. The second set of values has scattering in proportion to the density of states, which in doped crystals missed measurements by more, nearly always falling short, and sometimes had the wrong sign.", "The highest power factor is sought among the dopings of 10¹⁷ to 10²¹ per cm³ that give the coefficient the carriers' own sign, and leave the Fermi level within 0.5 eV of the gap.", "Doping only moves the Fermi level in the static crystal's bands, which is crude at 10²¹ per cm³. Phonon drag and polarons are left out, and whether the crystal can be so doped or so heated isn't calculated.", "The remaining notes are on the crystal's structure and ground state.", "The gap in r²SCAN+rVV10 is typically 20 to 30% too narrow, by our tests."], "caution": "Some of these results are doubtful; see the notes after them.", "values": {"net_doping_per_cm3": [1e+18, 1e+19, 1e+20, 1e+21], "seebeck_coefficient_microvolt_per_K": {"300 K": [-317, -139, -38, null], "600 K": [-408, -218, -74, null], "900 K": [-463, -270, -107, null]}, "seebeck_coefficient_with_scattering_by_density_of_states_microvolt_per_K": {"300 K": [-268, -100, -19, null], "600 K": [-356, -169, -40, null], "900 K": [-408, -216, -61, null]}, "seebeck_coefficient_by_axis_microvolt_per_K": {"best conducting": {"300 K": [-319, -140, -39, null], "600 K": [-410, -220, -76, null], "900 K": [-466, -273, -110, null]}, "second": {"300 K": [-318, -139, -38, null], "600 K": [-408, -218, -74, null], "900 K": [-463, -269, -106, null]}, "third": {"300 K": [-316, -137, -36, null], "600 K": [-405, -215, -71, null], "900 K": [-459, -265, -103, null]}}, "conductivity_over_relaxation_time_1e18_per_ohm_m_s": {"300 K": [0.11, 1.1, 9.2, null], "600 K": [0.1, 1.0, 9.0, null], "900 K": [0.098, 0.97, 8.8, null]}, "conductivity_over_relaxation_time_by_axis_1e18_per_ohm_m_s": {"best conducting": {"300 K": [0.12, 1.2, 11, null], "600 K": [0.12, 1.2, 11, null], "900 K": [0.12, 1.1, 11, null]}, "second": {"300 K": [0.1, 1.0, 8.8, null], "600 K": [0.099, 0.98, 8.7, null], "900 K": [0.094, 0.93, 8.4, null]}, "third": {"300 K": [0.097, 0.94, 7.7, null], "600 K": [0.091, 0.89, 7.5, null], "900 K": [0.085, 0.83, 7.3, null]}}, "undoped_seebeck_coefficient_microvolt_per_K": {"900 K": -384}, "undoped_seebeck_coefficient_with_scattering_by_density_of_states_microvolt_per_K": {"900 K": -774}, "undoped_seebeck_coefficient_by_axis_microvolt_per_K": {"best conducting": {"900 K": 124}, "second": {"900 K": -824}, "third": {"900 K": -726}}, "undoped_conductivity_over_relaxation_time_1e18_per_ohm_m_s": {"900 K": 0.0013}, "undoped_conductivity_over_relaxation_time_by_axis_1e18_per_ohm_m_s": {"best conducting": {"900 K": 0.0017}, "second": {"900 K": 0.0012}, "third": {"900 K": 0.001}}, "undoped_carriers_of_each_sign_per_cm3": {"900 K": 9900000000000000.0}, "fermi_level_above_the_conduction_band_bottom_eV": {"300 K": [-0.03, 0.06, 0.28, null], "600 K": [-0.11, 0.02, 0.27, null], "900 K": [-0.22, -0.03, 0.25, null]}, "conductivity_mass_in_electron_masses": {"300 K": [0.26, 0.27, 0.31, null], "600 K": [0.27, 0.28, 0.31, null], "900 K": [0.29, 0.29, 0.32, null]}, "seebeck_mass_in_electron_masses": {"300 K": [0.25, 0.25, 0.27, null], "600 K": [0.26, 0.26, 0.27, null], "900 K": [0.26, 0.27, 0.28, null]}, "highest_power_factor_over_relaxation_time_1e10_W_per_m_K2_s": {"300 K": 2.1, "600 K": 5.7, "900 K": 10}, "doping_at_that_power_factor_per_cm3": {"300 K": 1e+19, "600 K": 3e+19, "900 K": 6e+19}, "seebeck_coefficient_at_that_power_factor_microvolt_per_K": {"300 K": -134, "600 K": -133, "900 K": -134}, "gap_of_these_bands_eV": 1.4}, "structure": {"cell": {"a": 12.078, "b": 3.847, "c": 5.948, "beta": 113.59}, "sites": [["In", "4i", 0.227, 0, 0.2445], ["Se", "4i", 0.4064, 0, 0.6829], ["F", "4i", 0.1838, 0, 0.8629]], "relaxed_in": "r²SCAN+rVV10", "starting_structure": "a calculated one from the Alexandria database"}, "ground_state": {"method": "r²SCAN+rVV10", "program": "dft", "energy_above_hull_meV_per_atom": 38, "magnetic_order": "none"}, "notes_on_the_results": {"notes": ["The bands have a gap of 1.40 eV, against a gap of 1.40 eV without spin–orbit coupling.", "Within 0.3 eV of their bottom, the conduction bands have minima at Γ (one valley).", "The undoped values hang on the gap, and the coefficient above all on the assumption that electrons and holes have the same relaxation time. At 900 K they hold only for a perfect crystal, since a real one's defects can outnumber so few carriers. At 300 and 600 K the gap is too wide for the sums to give them.", "A null Seebeck coefficient at one doping is where the Fermi level would lie over 0.5 eV beyond the gap, which wasn't calculated.", "The remaining notes are on the crystal's structure and ground state.", "The crystal's relaxation began in space group P-1 with 6 atoms in the primitive cell, and ended within 0.03 Å of the higher symmetry of space group C2/m."]}, "run_times": {"this_property": ["r²SCAN single point (6 atoms, 80 k-points): 7 s on 4 vCPUs (AMD EPYC).", "r²SCAN single point (6 atoms, 360 k-points): 3 s on one H100 GPU.", "r²SCAN single point with band energies (6 atoms, 80 k-points, bands at 250 k-points): 10 s on 16 vCPUs (AMD EPYC).", "r²SCAN single point with band energies, 3 runs (6 atoms, 80 k-points): from 7 s (bands at 15 k-points) to 11 s (bands at 29 k-points) on 4 vCPUs (Intel Xeon), summing to 26 s.", "r²SCAN+SOC single point with band energies, 3 runs (6 atoms, 80 k-points): from 18 s (bands at 182 k-points) to 21 s (bands at 265 k-points) on 16 vCPUs (AMD EPYC), summing to 59 s.", "BoltzTraP2, band interpolation and Boltzmann transport (6 atoms, 4 bands, 673 irreducible k-points): 12 s on 4 vCPUs (Intel Xeon).", "BoltzTraP2, band interpolation and search for valleys (6 atoms, 4 bands, 673 irreducible k-points): 9 s on 4 vCPUs (Intel Xeon).", "Together these used 22 vCPU-minutes and 3 s of an H100."]}}